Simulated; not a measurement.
{"series": "P in the voids of amorphous Ta–Si–N with about 2.5 to 3 Ta to each Si", "what_changes": "the share of N", "about": "These values are gathered from the members' own records, and the series may have further members that aren't given here. A pair of members is compared in the methods that have both. The methods disagree on it if two put it in opposite orders, each by more than any stated margin, and it's otherwise too close to tell if one is within that margin. Signs are counted likewise. A percentage is null where the mean size is within the margin. Agreement between methods doesn't show that they're right.", "quantities": [{"quantity": "the mean solution energy of an extra atom that was put into a void, against its element, in eV", "methods_and_checks": ["Plane-wave PAW DFT, on paths that a learned potential proposed, in cells of 100 to 120 atoms that learned potentials quenched. The other methods are single points on them, and PBEsol's and RPBE's are scaled to their own volumes. This missed its check. It rests on three loose measurements of Cu's activation energy, with a mark of 25% on average. The last probably includes the energy of solution, and our mean top over the element is 58% under it. We found no value that we could use for amorphous Ta–N, Ta–Si–N, Ti–Si–N, W–N or a carbide. In 32 scored cases in metallic glasses the same barrier was on average 53% off, and too low in all. So these single hops' barriers and rates shouldn't be taken for those of long-range diffusion. No solution energy was checked. Sites differ, so in nitrides and carbides a case's mean solution energy has a standard error of about 0.24 eV (34% of its typical size), and its mean barrier one of 0.23 eV (18%). In other hosts those are 0.16 eV (26%) and 0.18 eV (16%)."], "members": [{"member": "amorphous Ta₇₅Si₂₅", "note": "In 1 of 6 places it took a host atom's site. Its record has doubts on 2 of 6 places.", "r²SCAN": -1.17, "PBEsol": -1.29, "RPBE": -0.97}, {"member": "amorphous Ta₅₀Si₂₀N₃₀", "note": "In 2 of 6 places it took a host atom's site. Its record has doubts on 1 of 6 places.", "r²SCAN": 0.03, "PBEsol": -0.19, "RPBE": 0.09}, {"member": "amorphous Ta₃₆Si₁₄N₅₀", "note": "Its record has doubts on 2 of 6 places.", "r²SCAN": 0.46, "PBEsol": 0.11, "RPBE": 0.57}], "agreement": {"margin": 0.05, "all methods": {"on_each_member's_sign": {"agree": 2, "disagree": 1}, "on_each_pair's_order": {"agree": 3, "disagree": 0}}, "PBEsol against r²SCAN": {"on_each_member's_sign": {"agree": 2, "disagree": 0, "too_close_to_tell": 1}, "on_each_pair's_order": {"agree": 3, "disagree": 0}, "mean_difference": -0.23, "mean_absolute_difference_as_percent_of_the_mean_size": 41.6, "mean_absolute_difference_in_changes_between_members_as_percent_of_their_mean_size": 14.1}, "RPBE against r²SCAN": {"on_each_member's_sign": {"agree": 2, "disagree": 0, "too_close_to_tell": 1}, "on_each_pair's_order": {"agree": 3, "disagree": 0}, "mean_difference": 0.123, "mean_absolute_difference_as_percent_of_the_mean_size": 22.3, "mean_absolute_difference_in_changes_between_members_as_percent_of_their_mean_size": 8.6}}}, {"quantity": "the mean barrier of the lowest single hop that was found from where it came to rest, in eV", "methods_and_checks": ["Plane-wave PAW DFT, on paths that a learned potential proposed, in cells of 100 to 120 atoms that learned potentials quenched. The other methods are single points on them, and PBEsol's and RPBE's are scaled to their own volumes. This missed its check. It rests on three loose measurements of Cu's activation energy, with a mark of 25% on average. The last probably includes the energy of solution, and our mean top over the element is 58% under it. We found no value that we could use for amorphous Ta–N, Ta–Si–N, Ti–Si–N, W–N or a carbide. In 32 scored cases in metallic glasses the same barrier was on average 53% off, and too low in all. So these single hops' barriers and rates shouldn't be taken for those of long-range diffusion. No solution energy was checked. Sites differ, so in nitrides and carbides a case's mean solution energy has a standard error of about 0.24 eV (34% of its typical size), and its mean barrier one of 0.23 eV (18%). In other hosts those are 0.16 eV (26%) and 0.18 eV (16%)."], "members": [{"member": "amorphous Ta₇₅Si₂₅", "note": "In 1 of 6 places it took a host atom's site. Its record has doubts on 2 of 6 places.", "PBEsol": 1.39, "RPBE": 1.32}, {"member": "amorphous Ta₅₀Si₂₀N₃₀", "note": "In 2 of 6 places it took a host atom's site. Its record has doubts on 1 of 6 places.", "r²SCAN": 1.4, "PBEsol": 1.43, "RPBE": 1.22}, {"member": "amorphous Ta₃₆Si₁₄N₅₀", "note": "Its record has doubts on 2 of 6 places.", "r²SCAN": 1.23, "PBEsol": 1.12, "RPBE": 1.08}]}, {"quantity": "the mean energy at that hop's top, against the guest's element, in eV", "methods_and_checks": ["Plane-wave PAW DFT, on paths that a learned potential proposed, in cells of 100 to 120 atoms that learned potentials quenched. The other methods are single points on them, and PBEsol's and RPBE's are scaled to their own volumes. This missed its check. It rests on three loose measurements of Cu's activation energy, with a mark of 25% on average. The last probably includes the energy of solution, and our mean top over the element is 58% under it. We found no value that we could use for amorphous Ta–N, Ta–Si–N, Ti–Si–N, W–N or a carbide. In 32 scored cases in metallic glasses the same barrier was on average 53% off, and too low in all. So these single hops' barriers and rates shouldn't be taken for those of long-range diffusion. No solution energy was checked. Sites differ, so in nitrides and carbides a case's mean solution energy has a standard error of about 0.24 eV (34% of its typical size), and its mean barrier one of 0.23 eV (18%). In other hosts those are 0.16 eV (26%) and 0.18 eV (16%)."]}]}